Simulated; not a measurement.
{"formula": "Rb2NpI2Br4", "space_group": "C2/m", "property": "effective masses", "method": {"name": "r²SCAN+rVV10 without spin–orbit coupling or phonons, as the bare bands' conductivity masses, averaged over each edge's carriers at 300 K", "program": "The DFT code and BoltzTraP2 26.3.1", "known_error": "We have no test on magnets or on bands as narrow as its electrons', whose masses depend strongly on the functional, and whose real carriers often hop as small polarons."}, "notes": ["A carrier's mass is the harmonic mean over directions.", "The distance to the next band is the least at one k-point, among the states within 0.1 eV of the edge.", "The moments are held in their order, which a real crystal may have lost at 300 K. Another order, even of nearly the same energy, can halve or double a heavy mass.", "Values are capped at 50 mₑ. A heavier mass is only rough, and the interpolation's noise can make it far too light.", "In reality an actinide's 5f bands are much changed by spin–orbit coupling and by correlation, which are left out, so the figures for any edge that is made of them are only a rough guide.", "The remaining notes are on the crystal's structure and ground state.", "A partly filled 5f shell has several states in r²SCAN, and a calculation can end in one that is up to 0.1 eV per atom above the lowest, with another gap and another ranking of the magnetic orders. An order of the 5f electrons can distort a crystal far more here than it really does: in our tests it strained a cubic one by 3.5%.", "The ground state's moments on neptunium are the spins alone, without the orbital moments that spin–orbit coupling brings. The real moments on neptunium, and their order, may be quite different, or they may vanish.", "r²SCAN puts the filled 5f levels of neptunium too high and the empty ones too low, so the real gap may be much wider than r²SCAN's, as it was by 1.5 to 2 eV in our tests of three dioxides.", "With spin–orbit coupling a gap in r²SCAN+rVV10 is usually too narrow, so it needn't be nearer the real one than the gap without.", "r²SCAN+rVV10 can choose the wrong magnetic order, or give one to a crystal that really has none."], "caution": "Some of these results are doubtful; see the notes after them.", "values": {"electron_mass_mₑ": 20, "electron_masses_by_direction_mₑ": {"along b": 7.9, "at 24° from the normal to the ab plane": 41, "at 4° from [10−1]": "over 50"}, "electron_density_of_states_mass_mₑ": 16, "effective_density_of_conduction_states_at_300_K_per_cm3": 1.6e+21, "distance_to_the_next_conduction_band_of_its_spin_eV": 0.0, "hole_mass_mₑ": 2.5, "hole_masses_by_direction_mₑ": {"at 22° from the normal to the ab plane": 1.0, "along b": 4.7, "at 2° from [10−1]": "over 50"}, "hole_density_of_states_mass_mₑ": 3.5, "effective_density_of_valence_states_at_300_K_per_cm3": 1.7e+20, "distance_to_the_next_valence_band_of_its_spin_eV": 0.13}, "structure": {"cell": {"a": 13.772, "b": 7.681, "c": 7.815, "beta": 123.07}, "sites": [["Rb", "4i", 0.2439, 0, 0.7064], ["Np", "2a", 0, 0, 0], ["I", "4i", 0.2574, 0, 0.1905], ["Br", "8j", 0.0325, 0.2493, 0.2802]], "relaxed_in": "r²SCAN+rVV10", "starting_structure": "a calculated one from the Alexandria database"}, "ground_state": {"method": "r²SCAN+rVV10", "program": "dft", "energy_above_hull_meV_per_atom": 23, "magnetic_order": "antiferromagnetic", "kind_of_order_is_decided_in_this_method": false}, "notes_on_the_results": {"notes": ["Electrons: 7.94 mₑ along b, 41.3 at 24° from the normal to the ab plane and 440 at 4° from [10−1], with a harmonic mean of 19.7. Their density-of-states mass, with all bands and valleys, is 16.3 mₑ. At the edge's own wavevector, the next band of its spin lies 0.06 eV higher. Among the states within 0.1 eV of the edge, that vertical distance falls to zero.", "Holes: 1.03 mₑ at 22° from the normal to the ab plane, 4.66 along b and 1500 at 2° from [10−1], with a harmonic mean of 2.54. Their density-of-states mass, with all bands and valleys, is 3.53 mₑ. At the edge's own wavevector, the next band of its spin lies 0.21 eV lower. Among the states within 0.1 eV of the edge, that vertical distance falls to about 0.13 eV.", "HSE06 puts a band edge in another valley, so the masses may differ from these.", "The gap of these bands, 1.33 eV, is well under HSE06's, 2.77, so their edges may be other states than the real ones, or have other shapes.", "The magnetic cell is twice as large as the crystal's primitive cell. That folds the bands, so the next band can be the same one, brought from another wavevector.", "The remaining notes are on the crystal's structure and ground state.", "The crystal's relaxation began in space group I4/mmm with 9 atoms in the primitive cell, and didn't keep that symmetry.", "The magnetic order is undecided, since the lowest states are too close to rank with confidence.", "The gap depends on the order: in r²SCAN+rVV10 and on the same k-points, another state, with a net moment of 3.0 μB per formula unit, has a gap that is 0.12 eV narrower."]}, "run_times": {"this_property": ["r²SCAN+rVV10 single point with band energies, 5 runs (18 atoms, 64 k-points, spin-polarised): from 2.4 min (bands at 25 k-points) to 6.0 min (bands at 320 k-points) on 16 vCPUs, summing to 20 min.", "BoltzTraP2, band interpolation and Boltzmann transport (18 atoms, 14 bands, 325 irreducible k-points): 4 s on 4 vCPUs (AMD EPYC).", "Together these used 5.2 vCPU-hours."]}}